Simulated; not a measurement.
{"formula": "Si(CN2)2", "space_group": "Pn-3m", "property": "pair of antisites", "of": {"defect": "C and N on each other's sites", "charge": 0}, "method": {"name": "r²SCAN supercell, relaxed in a fixed cell", "program": "dft", "known_error": "It wasn't checked against measurement; in seven tests a larger cell changed it by up to 0.34 eV, and may change it by more where the two atoms aren't neighbours or leave their sites."}, "notes": ["Two nearby atoms of unlike elements, from among C and N, were exchanged in a supercell of 84 atoms that repeats every 11.5 Å, and all atoms were relaxed in the fixed cell.", "Only the neutral defect was calculated, though in a crystal with a gap a charged one may cost less.", "The remaining notes are on the crystal's structure and ground state.", "The gap in r²SCAN is typically 20 to 30% too narrow, by our tests."], "structure": {"origin_choice": 2, "cell": {"a": 6.641}, "sites": [["Si", "2a", 0.25, 0.25, 0.25], ["C", "4b", 0, 0, 0], ["N", "8e", 0.1043, 0.1043, 0.1043]], "relaxed_in": "r²SCAN", "starting_structure": "a calculated one from the Materials Project"}, "values": {"energy_to_exchange_two_nearby_atoms_eV": 2.87}, "ground_state": {"method": "r²SCAN", "program": "dft", "energy_above_hull_meV_per_atom": 222, "magnetic_order": "none"}, "notes_on_the_results": {"notes": ["The pair is C–N (1.20 Å), whose exchange takes 2.87 eV.", "The mean distance to the atoms that were nearest to each site goes from 1.20 to 1.20 Å with N on C's site (1 C and 1 N) and from 1.20 to 1.18 Å with C on N's site (1 N). One N atom moves by 0.8 Å.", "The crystal's gap in r²SCAN is 4.82 eV, and the swap leaves 4.0 empty states in it, about 4.4 eV above the valence band. Its filled levels lie up to about 0.2 eV above the valence band.", "The swap is set against the supercell relaxed without it, which lies 0.04 eV under the undistorted crystal. A learned potential (PET-OMat) finds the crystal itself ready to distort, as DFT does, so DFT started from the undistorted crystal. Other minima weren't looked for, and one may be lower. The relaxation kept any symmetry that the pair has, which may be all that stops its atoms from going back."]}, "run_times": {"this_property": ["The learned potential PET-OMat, relaxations of a supercell with an antisite pair (84 atoms, 1 defect position): 2.3 min on 16 vCPUs (Intel Xeon).", "r²SCAN relaxation in a fixed cell, 2 runs (84 atoms, 4 k-points): 59 s (11 steps) and 77 s (18 steps) on 16 vCPUs (AMD EPYC).", "r²SCAN single point, 4 runs (84 atoms): from 31 s (4 k-points, spin-polarised) to 38 s (12 k-points) on 16 vCPUs (AMD EPYC), summing to 2.2 min.", "r²SCAN single point, 2 runs (14 atoms): 7 s (24 k-points) and 11 s (72 k-points) on 4 vCPUs (AMD EPYC).", "Together these used 1.8 vCPU-hours.", "Its runs, timed or not, include those on the perfect crystal."]}}